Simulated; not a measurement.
{"formula": "Cs2Cu3SnF12", "space_group": "R-3m", "property": "relaxed structure and formation energy", "method": {"name": "r²SCAN", "program": "dft", "known_error": "On oxides and halides in our tests, it missed measured formation enthalpies by 0.07 eV per atom and volumes by 1% on average. Its competing phases and elements may have used any of our builds. Put on one zero, their energies agreed within 0.13 meV per atom in nine of ten, but about one magnetic run in fifty ended in another state."}, "notes": ["A learned potential took the relaxation's first steps, and DFT finished it. No distortion of lower symmetry was looked for, except any that an order of spins or orbitals brings, so the crystal may be unstable against one.", "The values with spin–orbit coupling rest on a further run, with no atom moved and the spins started along c. All the others leave it out.", "The hull is built from a list of measured and predicted phases of these elements, in the same method. Most of those were relaxed by a learned potential and then loosely by DFT, which in a few left the potential's cell as it was.", "In our tests the cohesive energies of 22 transition metals missed by 0.4 eV per atom on average, and a compound carries its elements' errors in proportion.", "A label such as F1 counts that element's sites, in the structure's order.", "The formation energy is relative to bcc Cs, fcc Cu, grey Sn and F₂ molecules.", "r²SCAN can choose the wrong magnetic order, or give one to a crystal that really has none."], "caution": "Some of these results are doubtful; see the notes after them.", "values": {"formation_energy_eV_per_atom": -2.425, "energy_above_hull_meV_per_atom": 0, "cohesive_energy_eV_per_atom": 3.92, "band_gap_eV": 1.26, "gap_is_direct": false, "least_direct_gap_eV": 1.28, "density_g_per_cm3": 4.48, "volume_Å3_per_atom": 16.54, "magnetic_order": "ferrimagnetic", "kind_of_order_is_decided_in_this_method": false, "net_moment_μB_per_formula_unit": 1.0, "formation_energy_with_spin_orbit_eV_per_atom": -2.424, "band_gap_with_spin_orbit_eV": 1.26, "dimensions_of_bonding": 3, "is_polar": false, "nearest_neighbours_Å": {"Cu–F": 1.89, "Sn–F": 1.98, "Cs–F": 3.11}, "neighbours": {"Cs": "15 F at 3.11 to 3.58 Å", "Cu": "6 F (4 at 1.89 and 2 at 2.34 Å) [CuF₆ octahedron, uneven bonds, angles 86 to 94°]", "Sn": "6 F at 1.98 Å [SnF₆ octahedron]", "F1": "2 Cu at 1.89 Å (139° apart) and 2 Cs at 3.11 and 3.54 Å", "F2": "1 Sn at 1.98 Å, 1 Cu at 2.34 Å (Sn–F–Cu 134°) and 3 Cs (1 at 3.39 and 2 at 3.58 Å)"}, "shortest_distances_of_other_pairs_Å": {"Cu–Cu": 3.55, "Cu–Sn": 3.98}, "lowest_mixture_of_other_formulas": [{"formula": "CuF2", "space_group": "P2_1/c", "share_of_atoms": 0.5, "formation_energy_eV_per_atom": -1.833, "structure_is_from": "the Materials Project"}, {"formula": "Cs2SnF6", "space_group": "P-3m1", "share_of_atoms": 0.5, "formation_energy_eV_per_atom": -3.016, "structure_is_from": "the Materials Project"}], "energy_above_that_mixture_meV_per_atom": -1}, "structure": {"cell": {"a": 7.103, "c": 20.447}, "sites": [["Cs", "6c", 0, 0, 0.3935], ["Cu", "9d", 0.5, 0, 0.5], ["Sn", "3a", 0, 0, 0], ["F", "18h", 0.13, 0.87, 0.1825], ["F", "18h", 0.1335, 0.8665, 0.9462]], "relaxed_in": "r²SCAN", "before_relaxation": {"source": "a calculated one from the Materials Project", "space_group": "R-3m", "cell": {"a": 7.211, "c": 20.989}, "sites": [["Cs", "6c", 0, 0, 0.3935], ["Cu", "9d", 0.5, 0, 0.5], ["Sn", "3a", 0, 0, 0], ["F", "18h", 0.1315, 0.8685, 0.1819], ["F", "18h", 0.1334, 0.8666, 0.9466]]}}, "notes_on_the_results": {"notes": ["Through its 6 F, Cu shares corners with 4 Cu (Cu–F–Cu 139°) and 2 Sn. Through its 6 F, Sn shares corners with 6 Cu. That count leaves out Cs.", "Another structure of this formula, one from the Materials Project in space group P2_1/c, lies 1 meV per atom below the crystal, which counts as a tie, and its volume is about 2% smaller.", "The magnetic order is undecided, since the lowest states are too close to rank with confidence.", "The gap depends on the order: in r²SCAN and on the same k-points, another state, with opposed spins and no net moment, has a gap that is 0.19 eV wider.", "A non-collinear magnetic order, of which none was calculated, is likely to be lower.", "In its magnetic order, a distortion shifts atoms by up to 0.02 Å, which is averaged out in the structure that is given.", "The band gap is indirect, from Γ to the zone-boundary point k = (0, 0, 1.5). Both edges of the gap belong to the minority spin. The least direct gap within one spin lies at Γ. Here k is in the reciprocal axes of the conventional cell.", "Without a U, the gap in r²SCAN of a compound with moments on an open d shell can be several times too narrow."]}, "run_times": {"relaxation_and_ground_state": ["r²SCAN single point, 7 runs: from 6 s (18 atoms, 25 k-points, light settings) to 20 s (18 atoms, 50 k-points, spin-polarised) on 4 vCPUs (AMD EPYC), summing to 86 s.", "r²SCAN single point, 6 runs (spin-polarised): from 9 s (36 atoms, 16 k-points, light settings) to 78 s (36 atoms, 100 k-points) on 16 vCPUs (AMD EPYC), summing to 2.6 min.", "r²SCAN relaxation, 3 runs (spin-polarised, 6 steps): from 14 s (18 atoms, 50 k-points) to 32 s (36 atoms, 18 k-points) on 16 vCPUs (AMD EPYC), summing to 63 s.", "r²SCAN single point with band energies, 3 runs (18 atoms, spin-polarised): from 10 s (3×3×3 k-mesh, bands at 16 k-points) to 45 s (200 k-points, bands at 76 k-points) on 16 vCPUs (AMD EPYC), summing to 87 s.", "r²SCAN+SOC single point with band energies (18 atoms, 3×3×3 k-mesh, bands at 16 k-points): 94 s on 16 vCPUs (AMD EPYC).", "Together these used 1.9 vCPU-hours."]}}